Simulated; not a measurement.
{"property": "core-level binding energies and their shifts (XPS)", "surface": "bare α-Al₂O₃(0001)", "species": "SiH2 (silylene), after a reaction on the surface. It is split into Si (bonded to the surface's O) and 2 × H (bonded to the surface's Al). Within the adsorbate 2 Si–H bonds opened. Within the slab 2 Al–O bonds formed.", "structure_from": "r²SCAN+rVV10 in our DFT code relaxed it, after a search with a learned potential. That search was for the whole adsorbate and met this product on the way, so other products may lie lower, and the barrier to it wasn't calculated. In that functional it lies at -3.56 eV from the clean slab and the free adsorbate.", "series": ["Core levels of the products of the adsorption of SiHx on bare α-Al₂O₃(0001), changing the number of H", "Core levels of the products of the adsorption of SiH2 on bare oxides, changing the oxide", "Core levels of the products of the adsorption of SiH2 on α-Al₂O₃(0001), changing how the surface is ended"], "slab": "The slab was cut from the bulk crystal, with 4 Al–O₃–Al layers, of which the lowest is held. Its back is bare and relaxed. Here its cell has 56 Al, 84 O, Si and 2 H in all, on 1.37 nm², which makes 0.73 of the added species per nm².", "definition": "A binding energy is the energy that takes one electron out of that atom's core shell, with the other electrons relaxed and the nuclei held, as in the main line of an X-ray photoelectron spectrum (XPS). It counts from the clean face's vacuum level, with the substrate's own lines held where they are on the clean face, as spectra are aligned in practice. A measured spectrum counts from the sample's Fermi level, and so lies several eV lower, so it's the distances between the lines here, the substrate's included, that compare with one. A shift is this line less the other, so that a positive one is a higher binding energy. Its initial-state part is the change in the depth of the shell's Kohn–Sham level without a hole, and its final-state part is the rest, which is negative where the hole is better screened. Satellites, multiplets and vibrations are left out.", "method": "Plane-wave PAW DFT in VASP 6.6.1, in r²SCAN, HSE06 and PBEsol, all on that one structure, with a cutoff of 450 eV, real-space projectors, Gaussian smearing of 0.05 eV, the Γ point, and the Coulomb kernel cut off across the vacuum. The PAW files are Al_GW, O, Si_GW and H. Each energy is the difference of two self-consistent total energies, with and without the hole (ΔSCF). The hole is spherical and has no spin, and the rest of the core is frozen. The runs have no spin. The electron leaves the slab. Our own classical correction turns the thin slab, with a hole in every cell, into a thick solid with one hole. It treats the hole as a charge in a layered dielectric (after Komsa and Pasquarello, Phys. Rev. Lett. 110, 095505, 2013), whose permittivity is the slab's own answer to a field in r²SCAN. With a hole the bands' fillings are held, with few or no empty bands, so VASP's warnings of too few bands and of their order are expected. The energy is minimised until a step gains under 3 meV, or for at most 16 steps (twice, if those still gain over 30), in PBEsol from the ground state's orbitals, and then in each other functional from the last one's. That aims at the state which grows out of the ground state, though where the hole pulls an empty level down, electrons can drift into it. Charges are Bader's, from critic2, and count the hole's own. They're only a rough guide to a shift, since a hole makes its atom's basin swell, and the border between two atoms of one element moves easily. So a species' gain of Bader electrons overstates what the hole draws from the slab, most of all where its atom is bonded to the surface. A bond here is a distance within about 0.4 Å of the sum of two covalent radii. For H that is 0.3 Å, so a line's fragment may be named without an H that bridges to the surface.", "scale": "The calculation gives only differences, so each functional is made to match one measured line of each element, which no shift depends on: Si 2p3/2 at 107.1 eV in SiH4 gas (our estimate from the 107.3 eV that Ozaki et al., 2016 give for Si 2p, which we take for the doublet's centre); O 1s at 539.9 eV in H2O gas (as given by Ozaki et al., 2016); Al 2p3/2 at 72.7 eV from the Fermi level in aluminium (as given by Preobrajenski et al., 2021), with HSE06 made to match r²SCAN on AlCl3 gas instead. ", "known_errors": "Our lab check was on OH, water and small molecules on oxides, half of them on TiO₂. r²SCAN missed 14 measured shifts between two lines of one element in one sample by 0.30 eV on average, or 11% of their mean size (HSE06 by 0.31 eV and PBEsol by 0.29 eV), and by 1.1 at most, and had the right sign in 14 of the 14 of 0.2 eV or more. It missed 4 distances between lines of unlike elements by 0.34 eV on average, or 0.16% (HSE06 by 0.26 eV and PBEsol by 0.53 eV), and by 0.5 at most. That met our own marks. It had no case like this one, with such a species on this sort of substrate, so these values' errors may be larger. The scale of Al is set in a metallic crystal, and carries over to other materials less well. On such scales r²SCAN's binding energies of gases were off from measurements by -0.1 to +0.1 eV for Sn, -1.2 to -0.3 eV for Ti, -1.1 to -0.3 eV for Cr, +0.3 to +0.4 eV for Fe and +0.2 to +0.9 eV for Co (at most 0.3%), and no other element was tested. A distance between such a line and another element's has that error too, and shifts between like compounds should be surer. On the molecules by which we chose the PAW files, r²SCAN's shifts differed on average from those of all-electron PySCF, whose whole core relaxes, by 0.18 eV for Si (7%; 6 molecules; 0.11 eV in the final-state part alone), 0.03 eV for O (2%; 8 molecules; 0.05 eV in the final-state part alone) and 0.15 eV for Al (6%; 6 molecules; 0.09 eV in the final-state part alone). In tests on a few insulators and semiconductors, a line moved by 0.03 eV on average and 0.16 at most with the holes twice as far apart, at the same coverage (21 holes, in PBEsol); by 0.03 eV on average and 0.10 at most with a thicker slab (9 holes, in PBEsol); by 0.01 eV on average and 0.08 at most with a finer k-mesh (15 holes, in PBEsol); by 0.03 eV on average and 0.13 at most with a cutoff of 600 eV and exact projectors (9 holes, in r²SCAN). Between our thin slabs of one compound, the distance of the substrate's own lines from each other varies by up to about 0.4 eV (0.7 in SrTiO₃). No shift of a surface species from a free molecule was checked against measurements, and such a one also has the error of the face's vacuum level. The lines are for this coverage, and include the field of the species in the other cells. In three PBEsol tests outside metals, a quarter of the coverage moved a line by 0.14 to 0.37 eV, or 14 to 27% of the species' change to the vacuum level. A line also depends on its structure: bonds 0.02 Å shorter moved one molecule's Hf 4f by 0.22 eV.", "substrate": {"about": "Its own lines are of a hole on one atom near the clean slab's middle, which is only 3 Å under its outermost atoms, moved by their initial-state shifts to the mean of that element's atoms there.", "binding_energy_eV": {"Al 2p3/2": {"r²SCAN": 78.69, "HSE06": 78.57, "PBEsol": 78.47}, "O 1s": {"r²SCAN": 535.34, "HSE06": 535.24, "PBEsol": 535.46}}, "electronic_permittivity_in_the_slab's_middle_in_r²SCAN": 3.2, "change_of_the_vacuum_level_from_the_clean_face's_in_r²SCAN_eV": 1.13}, "lines": [{"line": "Si 2p3/2", "atom": "Si1", "which_is": "Si, bonded to 3 O of the surface", "atoms_like_it_with_itself": 1, "bond_lengths_ang": {"surface O": [1.8, 1.82, 1.86]}, "height_over_the_clean_face's_outermost_heavy_atom_ang": 1.1, "binding_energy_eV": {"r²SCAN": 106.33, "HSE06": 106.45, "PBEsol": 106.36}, "shifts": [{"from": "free SiH2's Si bonded to 2 H", "eV": {"r²SCAN": -1.95, "HSE06": -1.86, "PBEsol": -2.06}, "initial-state_part_in_r²SCAN_eV": -0.27, "final-state_part_in_r²SCAN_eV": -1.68}], "in_r²SCAN": {"bader_charge_without_and_with_the_hole_e": [1.67, 1.94], "species'_gain_of_bader_electrons_with_the_hole": 0.73, "correction_for_the_hole's_images_already_included_eV": 2.26}}, {"line": "O 1s", "atom": "O2", "which_is": "surface O bonded to 3 Al, and to Si of the species", "atoms_like_it_with_itself": 3, "bond_lengths_ang": {"Al": [1.89, 1.91, 2.1], "species Si": [1.8]}, "height_over_the_clean_face's_outermost_heavy_atom_ang": -0.1, "binding_energy_eV": {"r²SCAN": 536.25, "HSE06": 536.15, "PBEsol": 536.34}, "shifts": [{"from": "the substrate's own line", "eV": {"r²SCAN": 0.91, "HSE06": 0.92, "PBEsol": 0.87}, "initial-state_part_in_r²SCAN_eV": 0.9, "final-state_part_in_r²SCAN_eV": 0.01}], "in_r²SCAN": {"bader_charge_without_and_with_the_hole_e": [-1.7, -1.0], "range_of_the_like_atoms'_initial-state_shifts_from_this_one_eV": [-0.05, 0.22], "correction_for_the_hole's_images_already_included_eV": 2.19}}, {"line": "Al 2p3/2", "atom": "Al3", "which_is": "surface Al bonded to H and 3 O", "atoms_like_it_with_itself": 2, "bond_lengths_ang": {"H": [1.58], "O": [1.73, 1.76, 1.91]}, "height_over_the_clean_face's_outermost_heavy_atom_ang": 0.6, "binding_energy_eV": {"r²SCAN": 77.79, "HSE06": 77.71, "PBEsol": 77.73}, "shifts": [{"from": "the substrate's own line", "eV": {"r²SCAN": -0.91, "HSE06": -0.86, "PBEsol": -0.75}, "initial-state_part_in_r²SCAN_eV": -1.23, "final-state_part_in_r²SCAN_eV": 0.32}], "in_r²SCAN": {"bader_charge_without_and_with_the_hole_e": [2.41, 2.72], "correction_for_the_hole's_images_already_included_eV": 2.25}}, {"line": "Al 2p3/2", "atom": "Al4", "which_is": "surface Al bonded to 5 O", "atoms_like_it_with_itself": 1, "bond_lengths_ang": {"O": [1.71, 1.73, 1.81, 2.09, 2.13]}, "height_over_the_clean_face's_outermost_heavy_atom_ang": -0.7, "binding_energy_eV": {"r²SCAN": 78.77, "HSE06": 78.68, "PBEsol": 78.58}, "shifts": [{"from": "the substrate's own line", "eV": {"r²SCAN": 0.08, "HSE06": 0.11, "PBEsol": 0.1}, "initial-state_part_in_r²SCAN_eV": -0.11, "final-state_part_in_r²SCAN_eV": 0.19}], "in_r²SCAN": {"bader_charge_without_and_with_the_hole_e": [2.48, 2.92], "correction_for_the_hole's_images_already_included_eV": 2.11}}, {"line": "O 1s", "atom": "O5", "which_is": "surface O bonded to 5 Al", "atoms_like_it_with_itself": 2, "bond_lengths_ang": {"Al": [1.86, 1.96, 2.04, 2.09, 2.13]}, "height_over_the_clean_face's_outermost_heavy_atom_ang": -2.2, "binding_energy_eV": {"r²SCAN": 535.71, "HSE06": 535.61, "PBEsol": 535.83}, "shifts": [{"from": "the substrate's own line", "eV": {"r²SCAN": 0.37, "HSE06": 0.37, "PBEsol": 0.37}, "initial-state_part_in_r²SCAN_eV": 0.41, "final-state_part_in_r²SCAN_eV": -0.04}], "in_r²SCAN": {"bader_charge_without_and_with_the_hole_e": [-1.7, -0.99], "range_of_the_like_atoms'_initial-state_shifts_from_this_one_eV": [0.0, 0.2], "correction_for_the_hole's_images_already_included_eV": 2.04}}], "agreement_of_the_functionals": {"shifts_whose_sign_they_agree_on": 4, "shifts_whose_sign_they_disagree_on": 0, "other_shifts_within_0.1_eV_of_zero_in_one_or_more": 1, "their_mean_span": "0.09 eV, or 10% of the shifts' mean size"}, "clean_face's_top_atoms'_binding_energies_in_r²SCAN_eV": ["Al bonded to 3 O, 0.0 Å deep: 79.04", "O bonded to 3 Al, 0.1 Å deep: 535.48", "Al bonded to 6 O, 1.0 Å deep: 78.19", "Al bonded to 6 O, 1.3 Å deep: 78.65"], "structure": {"about": "In Å, with z along the outward normal. The atoms with lines are numbered, and the rest of the species and the slab's nearest atoms follow.", "cell_ang": [[12.576, 0.0, 0.0], [-6.288, 10.891, 0.0], [0.0, 0.0, 19.0]], "atoms": ["Si1 0.00 0.00 0.00", "O2 -0.37 1.36 -1.12", "Al3 -1.00 -2.77 -0.46", "Al4 2.69 0.47 -1.71", "O5 3.81 1.42 -3.25", "H -1.00 -2.69 1.11", "O 4.21 -0.12 -1.18", "O 2.30 2.09 -1.24", "O -2.25 -3.68 -1.24", "O 0.52 -3.21 -1.23", "O 1.25 -0.50 -1.22", "Al 2.61 0.48 -4.33", "O -1.13 -0.98 -1.11", "Al 0.77 2.56 -2.02", "Al -2.01 2.11 -0.47", "Al 3.48 3.09 -2.29", "Al 5.35 0.99 -1.99", "Al 5.33 0.97 -4.61", "O 2.79 -1.01 -3.18", "Al -0.12 -0.08 -2.63", "O 1.12 1.06 -3.33", "O 4.91 2.52 -1.19", "O 5.59 -0.46 -3.33", "O 6.39 1.95 -3.32", "O 4.00 -0.01 -5.52", "O -0.57 2.99 -3.31", "O -3.11 0.99 -1.24", "O 2.30 1.92 -5.53", "O -1.67 0.39 -3.38"]}, "run_times": ["the ground state of a slab in VASP, in PBEsol and then r²SCAN and then HSE06, with its answer to a field (143 atoms): 1,862 s on 16 vCPUs (AMD EPYC).", "a core hole of a slab in VASP, in PBEsol and then r²SCAN and then HSE06, 5 runs (143 atoms): 627 to 1,057 s each on 16 vCPUs (AMD EPYC, Intel Xeon)."]}